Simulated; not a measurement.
{"formula": "Er(OH)2Cl", "space_group": "P2_1/m", "property": "lattice thermal conductivity", "of": {"temperature_K": 600}, "method": {"name": "the phonons' Boltzmann equation with three-phonon, four-phonon and isotope scattering, and wave-like tunnelling between branches, on forces from r²SCAN+rVV10", "program": "Our DFT code, phono3py 4.13 and FourPhonon 1.3, with our own scripts for the force constants", "known_error": "In our tests near 300 K, some in PBEsol, crystals that were too anharmonic for this method or had imaginary modes came out at 0.3 to 4 times the measured value."}, "notes": ["Wavevectors q are in the reciprocal axes of the conventional cell.", "Our tests of these vibrations against measurement had no crystal with a partly filled 4f shell in the core.", "The remaining notes are on the crystal's structure and ground state.", "Er is calculated as trivalent, with its 4f electrons held in the core, so their moment and levels are left out. Its PAW file is pslibrary's, regenerated with an added f projector that was set by agreement with VASP.", "The gap in r²SCAN+rVV10 is usually too narrow, but the 4f levels that are left out, above all Pr's and Tb's, can really lie inside a wide gap, and make the real one narrower still."], "caution": "Some of these results are doubtful; see the notes after them.", "values": {"conductivity_W_per_m_K": null}, "structure": {"cell": {"a": 6.113, "b": 3.544, "c": 6.541, "beta": 106.14}, "sites": [["Er", "2e", 0.2162, 0.25, 0.3892], ["O", "2e", 0.0476, 0.25, 0.6609], ["O", "2e", 0.6044, 0.25, 0.4085], ["H", "2e", 0.1425, 0.25, 0.8067], ["H", "2e", 0.6247, 0.25, 0.2668], ["Cl", "2e", 0.7298, 0.25, 0.9275]], "relaxed_in": "r²SCAN+rVV10", "starting_structure": "a measured one from the Crystallography Open Database"}, "ground_state": {"method": "r²SCAN+rVV10", "program": "our DFT code", "energy_above_hull_meV_per_atom": 0, "magnetic_order_without_4f_moments": "none"}, "notes_on_the_results": {"notes": ["The conductivity isn't settled, since the calculation gives its phonons a mean width of 23.4% of their frequencies, counting none as over 100%, which is too wide for the method, whose limit is 8%. That width may be the method's error, since the crystal has stiff bonds, with phonons up to 3714 cm⁻¹, and where such bonds swing, as in a molecular ion, this method can overstate four-phonon scattering. Without four-phonon scattering, whose calculated rates are unsure once they are so high, the mean width would be 3.2%. The fitted force constants give no imaginary phonon.", "Much of the heat would pass by tunnelling between modes, which this method overestimates in a crystal of weakly bound layers, chains or molecules. The solution itself came to 2.81 W/(m K), as a mean over directions. That and the figures below may be far off, and count as no values. In our tests, crystals that were too anharmonic mostly came out at 0.4 to 0.9 times their measured conductivities, but CuI at 4 times. The force constants were fitted to the forces in 118 randomly displaced supercells, with Born charges found by perturbation theory in our DFT code with r²SCAN.", "By direction, the solution came to 2.51 W/(m K) along a, 3.52 along b and 2.54 along c, and its principal values are 2.20, 2.71 and 3.52. The lowest lies 36° from the normal to b and c. The lowest isn't settled, since much of it is tunnelling between modes, which this method overestimates across weakly bound layers or chains.", "The heat capacity is 2.97 MJ/(m³ K). In displacements as large as classical thermal motion's, the cubic forces are 25% of the harmonic ones. The strongest bonds set that figure, which says little of a loosely held atom. Over all the modes, most of which carry little heat, the phonons' widths are on average 23.4% of their frequencies, and would be 3.2% without four-phonon scattering. Four-phonon collisions make 21% of the scattering of those that carry the heat.", "Half of the heat is carried by phonons below 56 cm⁻¹, and nine tenths below 165, in a spectrum that reaches 3714 and whose widest gap runs from 869 to 3675. Half is carried by free paths of over 10 nm, in modes that hold 1.1% of the heat capacity. Half is carried by phonons that are faster than 2.3 km/s, and half by those that live longer than 4.0 ps. These medians follow whichever modes still carry the heat, so more scattering can raise them.", "By frequency, in steps of 50 cm⁻¹ from zero, the shares of the heat are 44, 27, 15, 7, 1, 1 and 2%, with 4% above 350. By branch, counted from the lowest at each wavevector, the first 6 carry 21, 23, 28, 5, 4 and 4%, and the other 30 together 15%.", "These are the 8 modes with the largest shares of the heat on this mesh of 637 wavevectors, each with its number of equivalent wavevectors, its frequency, speed and lifetime, and their joint share: branch 3 at q = (0, 1/13, 0), ×2, 39 cm⁻¹, 5.3 km/s, 19 ps, 4.5%; branch 3 at q = (0, 0, 1/7), ×2, 31 cm⁻¹, 3.9 km/s, 21 ps, 2.7%; branch 3 at q = (1/7, 0, 0), ×2, 34 cm⁻¹, 4.2 km/s, 13 ps, 2.2%; branch 3 at q = (1/7, 0, −1/7), ×2, 42 cm⁻¹, 4.3 km/s, 12 ps, 2.0%; branch 2 at q = (1/7, 1/13, −1/7), ×4, 34 cm⁻¹, 2.9 km/s, 16 ps, 1.9%; branch 3 at q = (1/7, 1/13, 0), ×4, 54 cm⁻¹, 4.7 km/s, 5.7 ps, 1.9%; branch 1 at q = (0, 0, 1/7), ×2, 14 cm⁻¹, 2.0 km/s, 50 ps, 1.7%; branch 1 at q = (1/7, 0, −1/7), ×2, 21 cm⁻¹, 2.7 km/s, 25 ps, 1.7%. The modes nearest Γ also stand for the longer waves that the mesh misses, so their shares, and those of the lowest frequencies, depend on the mesh. The four-phonon rates are sampled at random, so the lifetime and share of a mode that is scattered mostly that way can be far off.", "It would be 30% higher without four-phonon scattering, the same with one isotope of each element, and 1% lower by relaxation times, which treat every collision as resisting the flow. Tunnelling between modes gives 27% of it, or 0.77 W/(m K), which is left out of the shares of the heat above. Our own correction for the longest sound waves, which phono3py's mesh samples poorly, gives 10% of the conductivity. In grains of 100 nm, whose walls scatter every phonon, it is 2.44 W/(m K), or 87% as much. That includes 0.77 W/(m K) of tunnelling, which was calculated again with the walls' scattering added to the modes' widths. Of the heat in those grains, tunnelling aside, half is carried below 66 cm⁻¹ and nine tenths below 173, and the lowest three branches carry 66%. Tunnelling isn't calculated again for the mean values without four-phonon scattering and with one isotope of each element, but is held at 0.77 W/(m K).", "By the fitted force constants, the lowest optical mode at Γ is 106 cm⁻¹, moving the atoms mostly along c, with 90% of its kinetic energy on Er; and the lowest mode of the waves that double the cell, at q = (0, 0, 1/2), is 31 cm⁻¹, moving the atoms mostly along a, with 83% of its kinetic energy on Er and 13% on O. Under 40 cm⁻¹ the fit can be off by tens of cm⁻¹, and can hide a weak instability. A mode can be low because its atoms are heavy, so these shares needn't show which atom is held most loosely.", "At 600 K its phonons are strongly damped. Heat then also shifts their frequencies, which is left out, and can change the value by a third or more. The widths and the four-phonon share may be too high, and the conductivity too low, since the crystal has stiff bonds, with phonons up to 3714 cm⁻¹, and where such bonds swing, as in a molecular ion, this method can overstate four-phonon scattering. The 4f levels of Er, which scatter phonons and hold heat in a real crystal, are left out. Hydrogen's zero-point motion is large, and its effect on the force constants is left out. In our test, r²SCAN gave LiH 1.5 times its measured conductivity, and NaH 3 times a pressed pellet's.", "A separate calculation of its harmonic spectrum, by frozen waves, found no imaginary mode at its own wavevectors."]}, "run_times": {"this_property": ["Drawing of randomly displaced supercells: 2 s on 4 vCPUs (AMD EPYC).", "Our DFT code, r²SCAN+rVV10 single point, 56 runs: from 11 s (36 atoms, 2×2×2 k-mesh) to 20 s (60 atoms, 4 k-points) on 4 vCPUs (AMD EPYC), summing to 14 min.", "Our DFT code, r²SCAN+rVV10 single point, 66 runs: from 4 s (48 atoms, 2×2×2 k-mesh) to 31 s (60 atoms, 2×2×2 k-mesh) on 16 vCPUs, summing to 10 min.", "Our DFT code, r²SCAN DFPT permittivity and Born charges with their ground state (12 atoms, 72 k-points, 288-point k-mesh for the field's response in a reduced basis, 576-point k-mesh for the sum of the electric susceptibility): 57 s on 16 vCPUs (AMD EPYC).", "phono3py and FourPhonon, phonon Boltzmann transport with three-phonon scattering and randomly sampled four-phonon processes, after a fit of force constants to given forces (12 atoms, 637 three-phonon q-points): 4.0 min on 16 vCPUs (AMD EPYC).", "Together these used 5.0 vCPU-hours."]}}